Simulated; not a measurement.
{"formula": "Y2Ru", "space_group": "P-62m", "property": "orbital make-up of the electronic states", "method": {"name": "r²SCAN, with Löwdin's projections of the states", "program": "our DFT code", "known_error": "In our tests on 61 crystals, our DFT code and VASP agreed within 0.05 eV on a centre and 1 point on a share nine times in ten, but another choice of orbitals often changes a share by 10 to 60% of itself, and typically moves a centre by 0.1 eV, or by 0.3 for an early metal's d and 0.7 for a metal's p."}, "notes": ["Our DFT code projects the states on free atoms' orbitals, made orthogonal by Löwdin's method, and our own script averages over energy, so counts and shares are approximate.", "A shell's centre is the mean energy of the middle 80% of its filled states, over all its element's atoms, and its marks are the means around their 10% and 90% points. Its count includes its share of the bonds, so a formally empty shell has one too.", "Energies are from the Fermi level, and states are counted down to −12 eV, or −17 for Y 4d. A shell may have gaps between its marks, so its centre is a mean and needn't be a level. Weight in a distant band can pull a mark far out, and the centre too.", "Densities of states are of both spins, and are converged to about 5%, except beside narrow peaks and in dips. Those at the Fermi level are averaged over about 0.1 eV, so beside a steep edge they take in its tail.", "The rest of the states lies in shells that aren't named, such as most elements' outer s, or in no orbital, as between the atoms. Most metals' empty p shells aren't projected on, so their neighbours' counts and shares take in part of that weight.", "The d shell of Y is wide enough to take in part of the neighbours' states, so its weight in the filled states and at the Fermi level can be too high."], "caution": "The crystal's structure or ground state is in some doubt; see the notes after the results.", "structure": {"cell": {"a": 7.645, "c": 4.24}, "sites": [["Y", "3f", 0.4128, 0, 0], ["Y", "3g", 0.7431, 0, 0.5], ["Ru", "1a", 0, 0, 0], ["Ru", "2d", "1/3", "2/3", 0.5]], "relaxed_in": "r²SCAN", "starting_structure": "a calculated one from the Alexandria database"}, "values": {"filled_shells": {"Y 4d": {"electrons_per_atom": 2.0, "centre_eV": -1.92, "lower_mark_eV": -2.9, "upper_mark_eV": -0.5}, "Ru 4d": {"electrons_per_atom": 7.6, "centre_eV": -1.81, "lower_mark_eV": -2.7, "upper_mark_eV": -1.0}}, "states_at_the_fermi_level_per_eV_per_atom": 0.25, "mean_states_per_eV_per_atom_in_ranges_from_the_fermi_level": {"−1.5 to 0 eV": 0.89, "−0.3 to 0 eV": 0.42, "0 to 0.3 eV": 0.5, "0 to 1.5 eV": 1.15}, "shares_at_the_fermi_level_percent": {"Y 4d": 62, "Ru 4d": 17, "the rest": 21}, "states_at_the_fermi_level_per_eV_per_atom_of_its_element": {"Y 4d": 0.24, "Ru 4d": 0.13}}, "ground_state": {"method": "r²SCAN", "program": "our DFT code", "energy_above_hull_meV_per_atom": 61, "magnetic_order": "none"}, "notes_on_the_results": {"notes": ["Within 1.5 eV of the Fermi level the density of states, per eV and atom and averaged over about 0.1 eV, is highest (2.47) at the lower end of that range. Within 1.5 eV of the Fermi level it is lowest (0.24) at +0.05 eV.", "The remaining notes are on the crystal's structure and ground state.", "Another structure of this formula, one from Alexandria in space group I4/mcm, lies 30 meV per atom below the crystal."]}, "run_times": {"this_property": ["Our DFT code, r²SCAN single point with density of states (9 atoms, 324 k-points, 1,600-point k-mesh for the density of states): 41 s on 16 vCPUs (Intel Xeon)."]}}